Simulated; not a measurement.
{"material": "amorphous SiO₂/largely crystalline HfO₂ with an oxide layer of 75% Be and 25% Ga", "family": "dipole layers between amorphous silica and largely crystalline hafnia", "design": {"dopant": "Ga", "codopant": "Be", "share": 75}, "added_cations_1e14_per_cm2": {"Be": 5.44, "Ga": 1.81}, "method": "Learned potentials made this structure. NEP89 quenched the two films, and PET-MAD relaxed them, and then, with every mass set to 25 u, melted the middle of the stack at 5000 K, held it at 3200 K for 4.5 ps, cooled it to 1400 K in 9 ps and then to 100 K, and relaxed it. r²SCAN at 500 eV (PAW, Γ point, dipole correction) then relaxed it for up to 12 steps, towards 0.12 eV/Å. Atoms tagged 0 stayed where the potentials put them, and those tagged 2 moved as one body. The undoped stacks' and crystalline oxides' values were calculated beforehand in the DFT code, with the same PAW files. A threshold shift is the vacuum step of a blank, which is the same stack with a layer of HfO₂, less this stack's.", "check_against_measurements": "This method missed its check: for six elements, differences between mean shifts were 0.32 V off, where 0.25 was allowed and predicting no change gives 0.44. That supports a large change's direction, and not its size. The other quantities are unchecked. No measured shift was compared for Be. No measured shift was compared for Ga.", "limits": "There is no silicon channel, gate metal or fixed charge, and the layer was put at the interface by hand. The potentials have no explicit long-range electrostatics. PET-MAD's energies favour large dipoles more than r²SCAN's do, so it probably exaggerates differences between layers. The slab's free faces can set its gap. The melt's height is fixed by an assumed volume for each oxide, which the added thickness mostly repeats.", "note": "This is one small glass. Its step scatters from glass to glass by 0.6 to 1.2 V, depending on the layer, so only the mean of many is a prediction. A state's shares are as the DFT code divides it among the atoms, and another division would give other shares.", "zero_of_the_shifts": "The blank only adds HfO₂ to HfO₂, which should shift nothing, yet its vacuum step lies 0.26 ± 0.05 V from that of the stack with no layer, for an unknown cause. So the zero of these shifts is unsure by about that much, and those from the blank were mostly more negative than the measured ones.", "threshold_shift_of_all_cells_V": {"mean": 0.144, "standard_error": 0.078, "cells": 127, "mean_from_the_stack_with_no_layer": 0.412}, "r2SCAN": {"vacuum_step_hafnia_less_silica_eV": -1.096, "slab_gap_eV": 4.132, "highest_filled_state_shares": {"Si": 0.0, "O": 0.94, "Hf": 0.06, "Ga": 0.0, "Be": 0.0}, "lowest_empty_state_shares": {"Si": 0.01, "O": 0.49, "Hf": 0.37, "Ga": 0.07, "Be": 0.05}, "threshold_shift_V": -0.821, "largest_force_left_eV_per_angstrom": 0.072, "dopants": {"Be": {"effective_coordination_number": 3.05, "oxygen_bond_angstrom": 1.56, "share_of_its_oxygens_on_Si": 0.57, "share_of_its_oxygens_on_Hf": 0.43}, "Ga": {"effective_coordination_number": 4.32, "oxygen_bond_angstrom": 1.905, "share_of_its_oxygens_on_Si": 0.22, "share_of_its_oxygens_on_Hf": 0.67}}, "Si_O_Si_bridges": 43, "oxygens_on_one_Si": 10, "O_O_bonds": 0}, "structure_from_the_learned_potentials": {"cell_angstrom": [10.5, 10.5, 28.0], "elements": "Si Si O O Si O Si O O O O O Si O O O Si O O O O Si O O Si O O O O O Si O O O O O O Si O O Si O O O Si O O O O O O Si O Si O O O Si O Si Si O Si Si Si Si Si O Si O Si O O O O Hf O Hf O O Hf O O Hf Hf Hf O Hf Hf O Hf O O O O O O O O Hf Hf O O O Hf Hf O Hf O O O O O Hf O O Hf Hf O O O Hf O O O O O Hf O O O Hf Hf O O O O Hf Hf Hf O O O O O O O Ga Be O O Be O Be O O Ga Be Be O Be", "tags": "11101100101010010100111100111001100011101110011100100000011110100000011022212222111112112111122221212221221222112112221111211121112221221121212111111111111111111", "positions_angstrom": [[0.396, 7.154, 11.211], [10.228, 4.368, 11.524], [9.748, 7.492, 10.148], [8.092, 8.083, 7.966], [0.24, 2.904, 9.251], [0.055, 5.85, 12.071], [3.524, 4.917, 7.992], [3.116, 3.634, 7.047], [1.534, 9.896, 10.217], [4.098, 6.416, 5.5], [4.282, 3.32, 11.648], [0.769, 2.7, 6.071], [0.395, 9.865, 11.358], [2.774, 8.664, 6.47], [2.64, 6.227, 7.633], [7.714, 1.48, 9.842], [5.498, 5.743, 6.132], [0.514, 4.263, 10.09], [1.29, 6.825, 5.544], [4.812, 10.078, 6.064], [3.788, 8.678, 10.88], [4.559, 4.683, 10.804], [0.378, 8.463, 12.162], [3.551, 0.782, 10.963], [6.309, 0.128, 6.258], [5.06, 5.32, 7.639], [2.727, 7.464, 13.158], [4.221, 6.073, 11.55], [3.542, 4.57, 9.546], [6.863, 2.955, 7.701], [2.055, 2.389, 7.027], [5.29, 2.021, 9.626], [10.182, 0.587, 14.781], [10.346, 6.828, 7.885], [1.585, 2.335, 8.585], [8.13, 5.674, 8.979], [0.526, 0.468, 12.544], [8.884, 1.076, 10.806], [5.784, 1.263, 12.265], [6.619, 6.899, 6.076], [1.139, 3.614, 14.039], [10.175, 1.951, 10.412], [7.765, 6.576, 11.57], [3.594, 10.123, 8.499], [2.75, 7.057, 6.239], [8.642, 4.187, 11.183], [6.139, 4.722, 10.426], [9.436, 10.074, 10.664], [6.418, 1.572, 5.499], [9.166, 7.465, 5.644], [1.795, 2.147, 14.359], [3.431, 10.082, 6.893], [10.021, 4.987, 6.134], [7.791, 7.989, 6.359], [2.642, 0.963, 6.529], [6.151, 4.342, 5.525], [6.517, 0.387, 7.843], [3.197, 7.32, 11.59], [1.899, 6.962, 10.663], [3.158, 9.98, 10.086], [4.77, 1.832, 11.169], [9.66, 3.036, 8.054], [7.627, 5.315, 10.544], [9.029, 7.041, 8.806], [10.364, 6.546, 6.274], [6.956, 3.012, 6.068], [6.589, 1.735, 8.729], [8.534, 3.008, 5.672], [9.867, 3.431, 6.479], [0.264, 3.373, 12.675], [7.707, 6.715, 13.229], [7.341, 9.453, 5.806], [5.839, 7.394, 22.495], [8.231, 9.143, 20.488], [3.031, 0.393, 22.442], [5.374, 5.436, 15.1], [5.51, 2.144, 20.684], [9.648, 0.39, 20.973], [5.838, 0.394, 22.495], [2.982, 9.145, 20.485], [0.126, 7.556, 17.014], [6.518, 9.178, 16.639], [1.63, 7.097, 18.224], [3.043, 2.207, 18.19], [10.485, 3.586, 17.235], [6.982, 9.143, 22.072], [4.107, 7.473, 18.842], [7.605, 2.168, 18.475], [4.397, 7.394, 20.968], [9.05, 9.115, 16.468], [2.693, 9.044, 18.416], [6.719, 6.068, 16.431], [6.342, 5.923, 13.515], [5.51, 5.643, 20.683], [2.981, 2.145, 20.486], [0.589, 0.39, 22.498], [2.981, 5.647, 20.486], [3.642, 1.663, 16.249], [8.279, 3.895, 22.447], [7.925, 5.732, 18.276], [1.734, 5.641, 22.073], [5.838, 3.895, 22.497], [0.259, 9.142, 20.685], [1.011, 9.43, 17.35], [6.984, 5.643, 22.073], [1.734, 2.141, 22.073], [5.48, 3.474, 14.783], [6.983, 2.143, 22.073], [0.589, 3.892, 22.501], [3.029, 3.894, 22.441], [9.4, 7.469, 18.703], [6.788, 7.432, 18.595], [8.231, 2.145, 20.489], [5.295, 7.608, 17.084], [1.456, 7.303, 15.341], [3.031, 7.394, 22.444], [9.646, 7.391, 20.973], [4.398, 3.895, 20.969], [3.586, 0.379, 18.79], [9.517, 4.018, 18.863], [4.075, 3.806, 18.872], [3.041, 5.565, 18.38], [0.259, 5.642, 20.686], [6.824, 0.328, 18.88], [4.156, 5.769, 16.815], [9.399, 0.22, 18.736], [0.258, 2.142, 20.688], [5.542, 1.713, 15.495], [8.999, 2.142, 16.943], [1.115, 1.765, 17.45], [0.59, 7.391, 22.498], [1.735, 9.14, 22.072], [9.646, 3.891, 20.974], [6.979, 4.082, 18.569], [8.28, 7.394, 22.448], [8.28, 0.392, 22.446], [2.417, 10.263, 14.621], [7.827, 9.241, 18.417], [4.398, 0.395, 20.97], [10.186, 0.418, 16.858], [5.509, 9.144, 20.682], [6.101, 2.082, 17.195], [8.231, 5.646, 20.488], [8.868, 5.967, 14.066], [6.962, 0.488, 14.522], [8.483, 1.19, 12.426], [4.654, 7.456, 15.032], [3.024, 8.468, 14.99], [9.708, 0.863, 13.353], [10.458, 3.958, 15.164], [1.832, 4.125, 17.716], [1.152, 0.51, 13.994], [3.692, 8.952, 16.746], [7.022, 0.924, 13.01], [7.705, 8.295, 13.655], [9.578, 5.656, 16.722], [7.566, 9.284, 15.143], [9.502, 5.255, 15.168], [1.94, 6.414, 14.107], [2.103, 4.891, 14.009], [2.671, 1.19, 15.202]]}, "structure_after_r2SCAN": {"cell_angstrom": [10.5, 10.5, 28.0], "elements": "Si Si O O Si O Si O O O O O Si O O O Si O O O O Si O O Si O O O O O Si O O O O O O Si O O Si O O O Si O O O O O O Si O Si O O O Si O Si Si O Si Si Si Si Si O Si O Si O O O O Hf O Hf O O Hf O O Hf Hf Hf O Hf Hf O Hf O O O O O O O O Hf Hf O O O Hf Hf O Hf O O O O O Hf O O Hf Hf O O O Hf O O O O O Hf O O O Hf Hf O O O O Hf Hf Hf O O O O O O O Ga Be O O Be O Be O O Ga Be Be O Be", "tags": "11101100101010010100111100111001100011101110011100100000011110100000011022212222111112112111122221212221221222112112221111211121112221221121212111111111111111111", "positions_angstrom": [[0.382, 7.18, 11.2], [10.21, 4.403, 11.499], [9.721, 7.504, 10.151], [8.092, 8.083, 7.966], [0.241, 2.915, 9.245], [0.057, 5.875, 12.063], [3.524, 4.917, 7.992], [3.116, 3.634, 7.047], [1.512, 9.902, 10.177], [4.098, 6.416, 5.5], [4.23, 3.331, 11.614], [0.769, 2.7, 6.071], [0.374, 9.885, 11.316], [2.774, 8.664, 6.47], [2.64, 6.227, 7.633], [7.708, 1.51, 9.835], [5.498, 5.743, 6.132], [0.488, 4.289, 10.063], [1.29, 6.825, 5.544], [4.812, 10.078, 6.064], [3.762, 8.69, 10.866], [4.533, 4.699, 10.798], [0.35, 8.497, 12.135], [3.508, 0.799, 10.94], [6.309, 0.128, 6.258], [5.06, 5.32, 7.639], [2.612, 7.473, 13.098], [4.184, 6.09, 11.541], [3.516, 4.585, 9.542], [6.863, 2.955, 7.701], [2.055, 2.389, 7.027], [5.265, 2.02, 9.588], [10.11, 0.6, 14.712], [10.346, 6.828, 7.885], [1.585, 2.335, 8.585], [8.13, 5.674, 8.979], [0.491, 0.501, 12.491], [8.878, 1.09, 10.78], [5.745, 1.298, 12.212], [6.619, 6.899, 6.076], [1.094, 3.646, 14.008], [10.169, 1.964, 10.401], [7.686, 6.606, 11.523], [3.594, 10.123, 8.499], [2.75, 7.057, 6.239], [8.62, 4.22, 11.189], [6.109, 4.722, 10.41], [9.419, 10.086, 10.612], [6.418, 1.572, 5.499], [9.166, 7.465, 5.644], [1.714, 2.174, 14.357], [3.431, 10.082, 6.893], [10.021, 4.987, 6.134], [7.791, 7.989, 6.359], [2.642, 0.963, 6.529], [6.151, 4.342, 5.525], [6.517, 0.387, 7.843], [3.154, 7.333, 11.557], [1.868, 6.986, 10.61], [3.137, 9.989, 10.072], [4.724, 1.855, 11.125], [9.66, 3.036, 8.054], [7.593, 5.325, 10.528], [9.029, 7.041, 8.806], [10.364, 6.546, 6.274], [6.956, 3.012, 6.068], [6.589, 1.735, 8.729], [8.534, 3.008, 5.672], [9.867, 3.431, 6.479], [0.265, 3.393, 12.622], [7.61, 6.743, 13.177], [7.341, 9.453, 5.806], [5.561, 7.405, 22.398], [7.953, 9.154, 20.39], [2.753, 0.404, 22.345], [5.151, 5.442, 14.966], [5.232, 2.155, 20.586], [9.37, 0.401, 20.876], [5.56, 0.406, 22.398], [2.704, 9.156, 20.388], [-0.088, 7.567, 16.94], [6.309, 9.132, 16.53], [1.409, 7.09, 18.122], [2.816, 2.215, 18.13], [10.288, 3.611, 17.137], [6.705, 9.154, 21.975], [3.884, 7.466, 18.751], [7.447, 2.197, 18.331], [4.119, 7.405, 20.871], [8.844, 9.153, 16.38], [2.49, 9.042, 18.316], [6.493, 6.012, 16.363], [6.298, 5.87, 13.481], [5.232, 5.654, 20.586], [2.703, 2.156, 20.388], [0.311, 0.402, 22.401], [2.703, 5.658, 20.389], [3.558, 1.663, 16.254], [8.001, 3.906, 22.35], [7.677, 5.717, 18.176], [1.456, 5.652, 21.976], [5.56, 3.906, 22.399], [-0.019, 9.154, 20.588], [0.796, 9.435, 17.3], [6.706, 5.654, 21.976], [1.456, 2.153, 21.976], [5.097, 3.502, 14.536], [6.705, 2.154, 21.976], [0.311, 3.903, 22.404], [2.752, 3.905, 22.344], [9.168, 7.486, 18.6], [6.559, 7.438, 18.513], [7.953, 2.156, 20.391], [5.096, 7.57, 17.006], [1.281, 7.323, 15.252], [2.753, 7.405, 22.347], [9.369, 7.402, 20.876], [4.12, 3.906, 20.872], [3.357, 0.376, 18.72], [9.265, 4.003, 18.752], [3.863, 3.815, 18.777], [2.832, 5.566, 18.278], [-0.019, 5.653, 20.589], [6.572, 0.391, 18.666], [3.933, 5.771, 16.701], [9.144, 0.267, 18.642], [-0.02, 2.153, 20.591], [5.353, 1.767, 15.262], [8.876, 2.164, 16.814], [0.95, 1.765, 17.32], [0.313, 7.403, 22.401], [1.458, 9.152, 21.975], [9.369, 3.902, 20.877], [6.74, 4.075, 18.516], [8.002, 7.405, 22.35], [8.002, 0.403, 22.348], [2.327, 10.302, 14.581], [7.579, 9.268, 18.309], [4.12, 0.406, 20.873], [10.001, 0.433, 16.774], [5.231, 9.156, 20.585], [6.198, 2.225, 16.794], [7.953, 5.657, 20.391], [8.82, 6.075, 14.001], [6.833, 0.489, 14.423], [8.442, 1.187, 12.384], [4.496, 7.45, 14.913], [2.868, 8.48, 14.902], [9.659, 0.864, 13.296], [10.375, 4.02, 15.075], [1.619, 4.115, 17.673], [1.092, 0.567, 13.952], [3.501, 8.92, 16.658], [6.978, 0.917, 12.938], [7.526, 8.323, 13.568], [9.39, 5.651, 16.641], [7.377, 9.297, 15.059], [9.418, 5.305, 15.084], [1.819, 6.426, 14.057], [2.078, 4.911, 14.0], [2.549, 1.203, 15.241]]}, "run_times": ["melt and quench of 2 cells with the learned potential PET-MAD, 64 runs (161 atoms): 1,880 to 5,848 s each on 4 vCPUs (AMD EPYC, Intel Xeon).", "r²SCAN relaxation, 127 runs (161 atoms): 128 to 845 s each on 16 vCPUs (AMD EPYC, Intel Xeon).", "HSE06 single point, 4 runs (161 atoms): 317 to 617 s each on 16 vCPUs (AMD EPYC)."]}